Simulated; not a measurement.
{"formula": "FeO(OH)", "space_group": "Pmn2_1", "property": "lattice thermal conductivity", "of": {"temperature_K": 600}, "method": {"name": "the phonons' Boltzmann equation with three-phonon, four-phonon and isotope scattering but none by spins, and wave-like tunnelling between branches, on forces from r²SCAN+U", "program": "The DFT code, phono3py 4.13 and FourPhonon 1.3, with our own scripts for the force constants", "known_error": "In our test of r²SCAN near 300 K on 7 crystals with such strongly damped phonons, it was typically a factor of 1.4 from the measured value, and mostly too low. None of those was a metal or a magnet, or held hydrogen."}, "notes": ["The conductivity is a mean over directions, for the perfect lattice as it is at 0 K, whether or not that survives to this temperature.", "The force constants were fitted to the forces in 178 randomly displaced supercells, with Born charges found by perturbation theory with PBEsol+U, on the crystal as relaxed in that, with a U of 3.5 eV on Fe.", "The forces are those of the antiferromagnetic state that was calculated, at 0 K. Heat that the spins carry is left out, and so is their scattering of phonons. That scattering would lower the lattice's part, above all where the spins are disordered. In our test at 300 K, MnF₂, MnO and MnTe, and NiO and Fe₂O₃ with a U, came out at 0.7 to 1.4 times their measured conductivities, but Cr₂O₃ at 3.4 times.", "The strongest bonds set the cubic forces' share, which says little of a loosely held atom.", "The carriers' medians are weighted by the heat that each mode carries, and that of the free path needn't be the product of the other two. These medians follow whichever modes still carry the heat, so more scattering can raise them.", "Branches are counted from the lowest at each wavevector.", "The phonons' mesh has 1,215 wavevectors, and a listed mode's share of the heat is that of all its equivalent wavevectors together. The modes nearest Γ also stand for the longer waves that the mesh misses, so their shares, and those of the lowest frequencies, depend on the mesh.", "Tunnelling between branches is in the conductivity, and is left out of the shares of the heat and of the medians.", "Hydrogen's zero-point motion is large, and its effect on the force constants is left out. In our test, r²SCAN gave LiH 1.5 times its measured conductivity, and NaH 3 times a pressed pellet's.", "An element's sites are numbered in the order in which the structure lists them.", "The heat capacity and the diffusivity too are the vibrations' alone.", "Wavevectors q are in the reciprocal axes of the conventional cell.", "The remaining notes are on the crystal's structure and ground state.", "The measured crystal that matches it was made under high pressure, and may be only metastable at normal pressure.", "A real form can lie above another if it is made at high pressure or temperature. DFT can also misrank two forms, as r²SCAN puts rutile above anatase, and hcp Co above bcc.", "In our tests on oxides, the gap in r²SCAN with a U missed measured ones by 0.5 eV on average, and was about as often too wide as too narrow.", "r²SCAN+U can choose the wrong magnetic order, or give one to a crystal that really has none."], "caution": "Some of these results are doubtful; see the notes after them.", "structure": {"cell": {"a": 3.011, "b": 4.457, "c": 4.967}, "sites": [["Fe", "2a", 0, 0.2197, 0], ["O", "2a", 0, 0.0068, 0.3399], ["O", "2a", 0, 0.4955, 0.6447], ["H", "2a", 0, 0.3199, 0.5202]], "relaxed_in": "r²SCAN+U (U = 2.5 eV on Fe)", "starting_structure": "a measured one from the Crystallography Open Database"}, "values": {"conductivity_W_per_m_K": 6.2, "conductivity_by_axis_W_per_m_K": {"a": 7.8, "b": 4.8, "c": 5.9}, "isotopically_pure_conductivity_W_per_m_K": 6.2, "conductivity_in_100_nm_grains_W_per_m_K": 4.9, "conductivity_by_axis_within_one_100_nm_grain_W_per_m_K": {"a": 6.3, "b": 3.8, "c": 4.7}, "frequency_below_which_heat_is_carried_in_100_nm_grains_cm-1": {"50%": 127, "90%": 309}, "percent_of_heat_by_the_lowest_three_branches_in_100_nm_grains": 72, "lattice_thermal_diffusivity_mm2_per_s": 1.5, "isochoric_heat_capacity_MJ_per_m3_K": 3.98, "heat_carriers": {"median_free_path_nm": 12, "median_speed_km_per_s": 4.0, "median_lifetime_ps": 2.7, "percent_of_heat_capacity_that_carries_half_the_heat": 1.1}, "frequency_below_which_heat_is_carried_cm-1": {"50%": 109, "90%": 272}, "percent_of_heat_by_frequency_cm-1": {"0 to 50": 16, "50 to 100": 30, "100 to 150": 23, "150 to 200": 12, "200 to 250": 6, "250 to 300": 4, "300 to 350": 3, "350 to 400": 2, "over 400": 4}, "percent_of_heat_by_branch": {"1": 28, "2": 23, "3": 27, "4": 8, "5": 4, "6": 2, "7 to 24": 9}, "modes_that_carry_the_most_heat": [{"branch": 3, "at": "q = (1/15, 0, 0)", "equivalent_wavevectors": 2, "frequency_cm-1": 60, "speed_km_per_s": 8.0, "lifetime_ps": 21, "percent_of_heat": 4.2}, {"branch": 2, "at": "q = (0, 1/9, 1/9)", "equivalent_wavevectors": 4, "frequency_cm-1": 48, "speed_km_per_s": 4.2, "lifetime_ps": 24, "percent_of_heat": 2.4}, {"branch": 1, "at": "q = (1/15, 1/9, 1/9)", "equivalent_wavevectors": 8, "frequency_cm-1": 55, "speed_km_per_s": 4.0, "lifetime_ps": 14, "percent_of_heat": 2.3}, {"branch": 3, "at": "q = (0, 0, 1/9)", "equivalent_wavevectors": 2, "frequency_cm-1": 61, "speed_km_per_s": 8.0, "lifetime_ps": 11, "percent_of_heat": 2.2}, {"branch": 1, "at": "q = (0, 0, 1/9)", "equivalent_wavevectors": 2, "frequency_cm-1": 31, "speed_km_per_s": 4.1, "lifetime_ps": 41, "percent_of_heat": 2.2}, {"branch": 1, "at": "q = (1/15, 0, 0)", "equivalent_wavevectors": 2, "frequency_cm-1": 29, "speed_km_per_s": 3.9, "lifetime_ps": 42, "percent_of_heat": 2.1}, {"branch": 3, "at": "q = (1/15, 0, 1/9)", "equivalent_wavevectors": 4, "frequency_cm-1": 80, "speed_km_per_s": 7.4, "lifetime_ps": 6.4, "percent_of_heat": 1.9}, {"branch": 1, "at": "q = (1/15, 1/9, 0)", "equivalent_wavevectors": 4, "frequency_cm-1": 49, "speed_km_per_s": 4.3, "lifetime_ps": 15, "percent_of_heat": 1.6}], "heat_capacity_weighted_anharmonic_linewidth_percent_of_frequency": 4.3, "that_linewidth_without_four_phonon_scattering_percent": 2.6, "cubic_forces_at_classical_thermal_displacements_percent_of_harmonic": 25, "four_phonon_percent_of_heat_carrying_phonons_scattering": 8, "tunnelling_percent_of_conductivity": 8}, "ground_state": {"method": "r²SCAN+U", "program": "dft", "energy_above_hull_meV_per_atom": 6, "magnetic_order": "antiferromagnetic"}, "notes_on_the_results": {"notes": ["The conductivity would be 10% higher without four-phonon scattering, and unchanged in the relaxation-time approximation.", "Our own correction for the longest sound waves, which phono3py's mesh samples poorly, gives 12% of the conductivity.", "The grains' walls are taken to scatter every phonon. The conductivity in grains includes 0.50 W/(m K) of tunnelling, which was calculated again with the walls' scattering added to the modes' widths. The values by axis within one grain include tunnelling.", "Tunnelling isn't calculated again for the mean values without four-phonon scattering and with one isotope of each element, but is held at 0.49 W/(m K).", "By the fitted force constants, the lowest optical mode at Γ is 155 cm⁻¹, moving the atoms mostly along a, with 89% of its kinetic energy on Fe and 10% on O; and the lowest mode of the waves that double the cell, at q = (0, 1/2, 0), is 116 cm⁻¹, moving the atoms mostly along a, with 82% of its kinetic energy on Fe and 18% on O (15% on O1). A mode can be low because its atoms are heavy, so these shares needn't show which atom is held most loosely.", "At 600 K its phonons are strongly damped. Heat then also shifts their frequencies, which is left out, and can change the value by a third or more.", "A separate calculation of its harmonic spectrum, by frozen waves, found no imaginary mode at its own wavevectors.", "The remaining notes are on the crystal's structure and ground state.", "The crystal lies 6 meV per atom above another structure of this formula, a measured one (COD 2211652) in space group Pnma."]}, "run_times": {"this_property": ["Drawing of randomly displaced supercells: 2 s on 4 vCPUs (AMD EPYC).", "r²SCAN+U single point, 104 runs (spin-polarised): from 10 s (24 atoms, 18 k-points) to 26 s (40 atoms, 8 k-points) on 4 vCPUs, summing to 28 min.", "r²SCAN+U single point, 78 runs (spin-polarised): from 5 s (40 atoms, 12 k-points) to 14 s (40 atoms, 18 k-points) on 16 vCPUs, summing to 11 min.", "PBEsol+U single point, 2 runs (8 atoms, spin-polarised): 7 s (144 k-points) and 14 s (540 k-points) on 4 vCPUs (AMD EPYC).", "PBEsol+U relaxation (8 atoms, 144 k-points, spin-polarised, 7 steps): 16 s on 4 vCPUs (AMD EPYC).", "PBEsol+U single point with band energies (8 atoms, 540 k-points, bands at 252 k-points, spin-polarised): 8 s on 16 vCPUs (AMD EPYC).", "PBEsol+U single point with band energies (8 atoms, 540 k-points, bands at 62 k-points, spin-polarised): 19 s on 4 vCPUs (AMD EPYC).", "PBEsol+U DFPT permittivity and Born charges with their ground state (8 atoms, 224 k-points, further k-points of its own for the field's response, spin-polarised): 21 s on 16 vCPUs (AMD EPYC).", "phono3py and FourPhonon, phonon Boltzmann transport with three-phonon scattering and randomly sampled four-phonon processes, after a fit of force constants to given forces (8 atoms, 1,215 three-phonon q-points): 4.5 min on 16 vCPUs (AMD EPYC).", "Together these used 6.1 vCPU-hours."]}}